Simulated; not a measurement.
{"formula": "Hg2GeTe4", "space_group": "I-4", "property": "refractive index and optical absorption", "method": {"name": "r²SCAN+rVV10 by independent particles, moved to HSE06's gap, without excitons, local fields, phonons or spin–orbit coupling", "program": "dft", "known_error": "In our tests on 54 crystals with direct gaps over 1.2 eV, it missed the refractive index measured below the gap by 3% on average, while Abbe numbers were about a quarter too high, and absorption near the edge was often only half the measured."}, "notes": ["If p, d or f levels of Hg and Te form a band edge, spin–orbit coupling mixes them, which can shrink the spread between polarisations.", "The remaining notes are on the crystal's structure and ground state.", "The ground state's two gaps alone don't show whether spin–orbit coupling has inverted the bands.", "With spin–orbit coupling a gap in r²SCAN+rVV10 is usually too narrow, unless the bands are inverted, so it needn't be nearer the real one than the gap without."], "caution": "Some of these results are doubtful; see the notes after them.", "structure": {"cell": {"a": 6.129, "c": 12.134}, "sites": [["Hg", "2a", 0, 0, 0], ["Hg", "2c", 0, 0.5, 0.25], ["Ge", "2b", 0, 0, 0.5], ["Te", "8g", 0.1985, 0.2653, 0.6347]], "relaxed_in": "r²SCAN+rVV10", "starting_structure": "a calculated one, made by putting other elements into a structure from the Materials Project or the Crystallography Open Database and relaxing it with the learned potential PET-OMat"}, "values": {"refractive_index_at_long_wavelengths": 3.52, "electronic_permittivity": 12.4, "refractive_index_at_589_nm": 4.24, "refractive_index_at_589_nm_by_polarisation": {"across c": 4.16, "along c": 4.41}, "birefringence_at_long_wavelengths": 0.048, "birefringence_at_589_nm": 0.25, "abbe_number": null, "onset_of_direct_absorption_at_1_per_μm_eV": 0.88, "onset_above_band_gap_eV": 0.09, "onset_of_direct_absorption_at_10_per_μm_eV": 1.81, "direct_absorption_at_589_nm_per_μm": 33, "efficiency_of_an_ideal_solar_cell_0.5_μm_thick_by_direct_absorption_percent": 23.8}, "ground_state": {"method": "r²SCAN+rVV10", "program": "dft", "energy_above_hull_meV_per_atom": 0, "magnetic_order": "none"}, "notes_on_the_results": {"notes": ["Every transition is moved up by 0.36 eV, which makes the least direct gap 0.79 eV, as in HSE06. That is also its band gap.", "The transition across r²SCAN+rVV10's least direct gap, at Γ, is allowed: its Kane energy 2|p|²/m is 4.65 eV, as a mean over polarisations (7.0 across c and 0.00 along c). That is summed over the 2 transitions within about 0.03 eV of the lowest.", "Some polarisation reaches 1 per μm at 0.84 eV, and at 1.02 eV all of them do, a spread of 0.19 eV. By axis, it is first reached at 0.84 eV across c and 1.02 eV along c.", "Up to 8 eV, the mean ε₂, smoothed by 0.1 eV, has peaks of 16 at 2.9 eV and 12 at 4.1 eV.", "Light of 589 nm lies above the direct gap, so the index there is the real part of a complex one, which we haven't tested and which can change fast with the wavelength. The mean index doesn't rise from 656 nm to 486, where it is 4.49 and 4.05, so it has no Abbe number.", "Sunlight (AM1.5G) offers 54.8 mA/cm² above the band gap of 0.79 eV, of which a film 500 nm thick on a mirror, with no reflection at its front, absorbs 50.6. With only the radiative loss of a perfect absorber with that gap, a film's efficiency would be 23.8%.", "Spin–orbit coupling, which is left out, narrows the least direct gap by 0.30 eV, and may move the onsets by as much. A solar cell's efficiency could be far from this one.", "The onsets share the error of HSE06's gap. In our tests on 27 semiconductors to which it gave under 1 eV, HSE06 missed the measured gap by 0.2 eV on average.", "The remaining notes are on the crystal's structure and ground state.", "In r²SCAN+rVV10, a gap as narrow as this crystal's is often half the real one, or less."]}, "run_times": {"this_property": ["HSE06 single point with band energies (7 atoms, 75 k-points, bands at 3 k-points): 14 s on 16 vCPUs (AMD EPYC 9R45).", "r²SCAN+rVV10 single point with independent-particle optics (7 atoms, 128 k-points, 99 bands, k·p interpolation between the k-points): 59 s on 4 vCPUs (Intel Xeon).", "r²SCAN+rVV10 single point with independent-particle optics (7 atoms, 128 k-points, 1 k-point for the optics, 10 empty bands): 50 s on 4 vCPUs (Intel Xeon).", "Together these used 11 vCPU-minutes."]}}